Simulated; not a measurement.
{"formula": "Ni2Ru3Ir6", "space_group": "P-1", "property": "Mössbauer parameters", "of": {"nucleus": "193Ir"}, "method": {"name": "r²SCAN", "program": "dft", "known_error": "These runs use's own PAW data, which differ from the ground state's."}, "notes": ["Spin–orbit coupling is left out, which can move the gradients at and beside Ir. In our tests it moved some heavy elements' by next to nothing, and Bi's in Bi₂Se₃ by over half.", "Where the asymmetry is near 1, the signs and Vzz's axis say little."], "caution": "Some of these results are doubtful; see the notes after them.", "structure": {"cell": {"a": 4.643, "b": 5.946, "c": 5.953, "alpha": 107.23, "beta": 104.95, "gamma": 97.44}, "sites": [["Ni", "2i", 0.2677, 0.4515, 0.0869], ["Ru", "1a", 0, 0, 0], ["Ru", "2i", 0.0882, 0.8177, 0.3682], ["Ir", "2i", 0.1822, 0.6334, 0.7331], ["Ir", "2i", 0.363, 0.2734, 0.4504], ["Ir", "2i", 0.4555, 0.0929, 0.8161]], "relaxed_in": "r²SCAN", "starting_structure": "a calculated one from the Alexandria database"}, "values": {"sites": {"Ir1": {"isomer_shift_mm_per_s": 0.58, "quadrupole_splitting_mm_per_s": -0.44, "Vzz_1e21_V_per_m2": -2.85, "asymmetry": 0.04, "Vzz_axis": "at 68° to its shortest bond (to Ni)"}, "Ir2": {"isomer_shift_mm_per_s": 0.66, "quadrupole_splitting_mm_per_s": -0.26, "Vzz_1e21_V_per_m2": -1.58, "asymmetry": 0.63, "Vzz_axis": "at 21° to its shortest bond (to Ir)"}, "Ir3": {"isomer_shift_mm_per_s": 0.69, "quadrupole_splitting_mm_per_s": -0.33, "Vzz_1e21_V_per_m2": -1.89, "asymmetry": 0.9, "Vzz_axis": "at 31° to its shortest bond (to Ru)"}}, "mean_isomer_shift_mm_per_s": 0.64}, "ground_state": {"method": "r²SCAN", "program": "dft", "energy_above_hull_meV_per_atom": 58, "magnetic_order": "none"}, "notes_on_the_results": {"notes": ["The parameters are for atoms at rest. Velocities are for the γ ray of 73 keV. The splitting has the sign of eQVzz, for the ground level's tabulated quadrupole moment Q of +751 mb (Stone, IAEA, INDC(NDS)-0833, 2021). A site's number counts its element's sites in the structure's order.", "At Ir2, a coarser mesh of k-points changes the quadrupole splitting by 0.01 mm/s.", "At Ir3, a coarser mesh of k-points changes the quadrupole splitting by 0.01 mm/s.", "By Löwdin's projections in the DFT code, Ir1's d orbitals hold 7.87 electrons, and dxy + dx²−y² − (dxz + dyz)/2 − dz² is +0.05, with z along the axis of Vzz; Ir2's d orbitals hold 7.84 electrons, and dxy + dx²−y² − (dxz + dyz)/2 − dz² is 0.00, with z along the axis of Vzz; Ir3's d orbitals hold 7.85 electrons, and dxy + dx²−y² − (dxz + dyz)/2 − dz² is +0.03, with z along the axis of Vzz. These counts move charge from anions to cations, so they compare only between sites with like neighbours, and to about 0.03 electron. A positive imbalance makes Vzz more positive, but uneven p orbitals, which aren't counted, often outweigh it.", "The isomer shift is against Ir metal, from the density at the nucleus by a straight line that is fitted to the measured shifts of 7 sites. So few sites make the known error itself unsure, and five of them are complex ions, which we calculated in salts of our own choice."]}, "run_times": {"this_property": ["r²SCAN single point with electric field gradients (11 atoms, 1,350 k-points): 74 s on 16 vCPUs (Intel Xeon).", "r²SCAN single point with electric field gradients on a coarser k-mesh as a check (11 atoms, 672 k-points): 50 s on 16 vCPUs (Intel Xeon).", "r²SCAN single point (11 atoms, 630 k-points): 55 s on 16 vCPUs (Intel Xeon).", "Together these used 48 vCPU-minutes."]}}